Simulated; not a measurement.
{"formula": "C16H18", "space_group": "P2_1/c", "property": "refractive index and optical absorption", "method": {"name": "r²SCAN+rVV10 by independent particles, moved to HSE06's gap, without excitons, local fields, phonons or spin–orbit coupling", "program": "dft", "known_error": "In our tests on three crystals of molecules or rare-gas atoms the refractive index was 6 to 9% too high, partly because their relaxed cells are denser than the measured ones."}, "notes": ["Local fields, which are strong in a molecule or a molecular ion, would lower the index most along its bonds, and can halve the birefringence.", "The onsets rest on HSE06's gap, which is too narrow in such crystals, and leave out excitons, which lower a real edge and so take back much of that error, or reverse it. In our two tests, that gap lay 0.3 and 0.4 eV above the measured edge of absorption.", "Coordinates of k are in the reciprocal axes of the conventional cell.", "The remaining notes are on the crystal's structure and ground state.", "In a crystal of molecules, the gap in r²SCAN+rVV10 was typically 35 to 45% narrower than by G₀W₀ in our tests."], "values": {"refractive_index_at_long_wavelengths": 1.75, "electronic_permittivity": 3.07, "refractive_index_at_589_nm": 1.79, "refractive_index_at_589_nm_by_polarisation": {"along b": 1.7, "at 33° from a": 1.74, "at 31° from c": 1.92}, "birefringence_at_long_wavelengths": 0.192, "birefringence_at_589_nm": 0.216, "abbe_number": 27, "onset_of_direct_absorption_at_1_per_μm_eV": 5.1, "onset_above_band_gap_eV": 0.01, "onset_of_direct_absorption_at_10_per_μm_eV": 5.39, "direct_absorption_at_589_nm_per_μm": 0, "efficiency_of_an_ideal_solar_cell_0.5_μm_thick_by_direct_absorption_percent": 0.0}, "structure": {"cell": {"a": 5.556, "b": 8.461, "c": 12.261, "beta": 92.48}, "sites": [["C", "4e", 0.0227, 0.1368, 0.1281], ["C", "4e", 0.0709, 0.5053, 0.4485], ["C", "4e", 0.0936, 0.5801, 0.1788], ["C", "4e", 0.1352, 0.6614, 0.277], ["C", "4e", 0.248, 0.5972, 0.0932], ["C", "4e", 0.3351, 0.7612, 0.2864], ["C", "4e", 0.4451, 0.6984, 0.1035], ["C", "4e", 0.4875, 0.7191, 0.7005], ["H", "4e", 0.0328, 0.2468, 0.0813], ["H", "4e", 0.061, 0.0021, 0.3293], ["H", "4e", 0.0598, 0.1079, 0.9051], ["H", "4e", 0.2061, 0.1076, 0.1575], ["H", "4e", 0.2137, 0.5314, 0.018], ["H", "4e", 0.2618, 0.5262, 0.4705], ["H", "4e", 0.3726, 0.6752, 0.8621], ["H", "4e", 0.3603, 0.1395, 0.7899], ["H", "4e", 0.4353, 0.214, 0.4633]], "relaxed_in": "r²SCAN+rVV10", "starting_structure": "a measured one from the Crystallography Open Database"}, "ground_state": {"method": "r²SCAN+rVV10", "program": "dft", "energy_above_hull_meV_per_atom": 107, "magnetic_order": "none"}, "notes_on_the_results": {"notes": ["Every transition is moved up by 0.77 eV, which makes the least direct gap 5.10 eV, as in HSE06. That is also its band gap.", "The transition across r²SCAN+rVV10's least direct gap, at the zone-boundary point k = (0.5, 0, 0), is allowed: its Kane energy 2|p|²/m is 1.27 eV, as a mean over polarisations.", "Some polarisation reaches 1 per μm at 5.10 eV, and at 5.40 eV all of them do, a spread of 0.30 eV. The first polarisation lies at 13° from a and the last nearly perpendicular to the ab plane, 84° apart.", "Up to 12 eV, the mean ε₂, smoothed by 0.1 eV, has peaks of 8.3 at 5.9 eV and 0.91 at 7.8 eV.", "The remaining notes are on the crystal's structure and ground state.", "Its volume ends 10% smaller than in the measured structure from which it began. The calculation leaves out thermal and zero-point expansion."]}, "run_times": {"this_property": ["HSE06 single point with band energies (68 atoms, 18 k-points, bands at 6 k-points): 19 s on 32 vCPUs (Intel Xeon).", "r²SCAN+rVV10 single point with independent-particle optics (68 atoms, 30 k-points, 232 bands, k·p interpolation between the k-points): 50 s on 16 vCPUs (Intel Xeon).", "r²SCAN+rVV10 single point with independent-particle optics (68 atoms, 30 k-points, 1 k-point for the optics, 98 empty bands): 31 s on 16 vCPUs (Intel Xeon).", "Together these used 32 vCPU-minutes."]}}